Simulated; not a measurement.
{"formula": "Rb2NpI4Br2", "space_group": "C2/m", "property": "relaxed structure and formation energy", "method": {"name": "r²SCAN+rVV10", "program": "dft", "known_error": "On compounds of Pa to Cm in our tests, with or without rVV10, it missed over 50 measured formation enthalpies by 0.07 to 0.08 eV per atom and 147 volumes by 2.2% on average."}, "notes": ["A learned potential took the relaxation's first steps, and DFT finished it. No distortion of lower symmetry was looked for, except any that an order of spins or orbitals brings, so the crystal may be unstable against one.", "The hull is built from a list of measured and predicted phases of these elements, in the same method. Most of those were relaxed by a learned potential and then loosely by DFT, which in a few left the potential's cell as it was.", "In our tests the cohesive energies of Th to Cm missed by up to 1 eV per atom.", "Our list of phases has no other structure of this formula, so none was compared.", "A partly filled 5f shell has several states in r²SCAN, and a calculation can end in one that is up to 0.1 eV per atom above the lowest, with another gap and another ranking of the magnetic orders.", "The moments on neptunium are the spins alone, without the orbital moment, which opposes the spin and is usually as large or larger. The real moments on neptunium, and their order, may be quite different, or they may vanish.", "Neptunium has no stable isotope, so this crystal is radioactive.", "The calculation leaves out spin–orbit coupling, which may narrow its gap.", "r²SCAN+rVV10 can choose the wrong magnetic order, or give one to a crystal that really has none."], "caution": "Some of these results are doubtful; see the notes after them.", "values": {"formation_energy_eV_per_atom": -1.583, "energy_above_hull_meV_per_atom": 4, "cohesive_energy_eV_per_atom": 3.29, "band_gap_eV": 1.3, "gap_is_direct": false, "least_direct_gap_eV": 1.32, "density_g_per_cm3": 4.84, "volume_Å3_per_atom": 40.96, "magnetic_order": "ferromagnetic", "kind_of_order_is_decided_in_this_method": false, "net_moment_μB_per_formula_unit": 3.0, "dimensions_of_bonding": 3, "is_polar": false, "nearest_neighbours_Å": {"Np–Br": 2.74, "Np–I": 3.0, "Rb–Br": 3.47}, "neighbours": {"Rb": "3 Br (1 at 3.47 and 2 at 4.14 Å) and 8 I at 3.84 to 4.15 Å [1 more Br at 4.93 Å]", "Np": "2 Br at 2.74 Å and 4 I at 3.00 Å [NpBr₂I₄ octahedron]", "I": "1 Np at 3.00 Å and 4 Rb at 3.84 to 4.15 Å", "Br": "1 Np at 2.74 Å and 3 Rb (1 at 3.47 and 2 at 4.14 Å)"}, "lowest_mixture_of_other_formulas": [{"formula": "Rb2NpI6", "space_group": "P2_1/c", "share_of_atoms": 0.667, "formation_energy_eV_per_atom": -1.444, "structure_is_from": "Alexandria"}, {"formula": "Rb2NpBr6", "space_group": "P4/mnc", "share_of_atoms": 0.333, "formation_energy_eV_per_atom": -1.873, "structure_is_by_analogy": true}], "energy_above_that_mixture_meV_per_atom": 4}, "structure": {"cell": {"a": 13.612, "b": 8.252, "c": 8.401, "beta": 128.62}, "sites": [["Rb", "4i", 0.2485, 0, 0.7753], ["Np", "2a", 0, 0, 0], ["I", "8j", 0.0364, 0.2544, 0.2872], ["Br", "4i", 0.2523, 0, 0.1917]], "relaxed_in": "r²SCAN+rVV10", "before_relaxation": {"source": "a calculated one from the Alexandria database", "space_group": "C2/m", "cell": {"a": 14.138, "b": 8.492, "c": 8.544, "beta": 126.94}, "sites": [["Rb", "4i", 0.2474, 0, 0.7624], ["Np", "2a", 0, 0, 0], ["I", "8j", 0.0386, 0.2498, 0.2843], ["Br", "4i", 0.2383, 0, 0.1673]]}}, "notes_on_the_results": {"notes": ["The formation energy is relative to bcc Rb, α-Np, solid I₂ and solid Br₂.", "The magnetic order is undecided, since the states that were compared may fill their orbitals differently.", "The band gap is indirect, from the zone-boundary point k = (1, 0, −0.5) to the zone-boundary point k = (0, 0, 0.5). Both edges of the gap belong to the majority spin. The least direct gap within one spin lies at the zone-boundary point k = (1, 0, −0.5). r²SCAN puts the filled 5f levels of neptunium too high and the empty ones too low, so the real gap may be much wider than r²SCAN's, as it was by 1.5 to 2 eV in our tests of three dioxides. Here k is in the reciprocal axes of the conventional cell.", "Its bands and formation energy have no values with spin–orbit coupling, since the further runs for that didn't find the crystal's gap again, even without the coupling. In r²SCAN+rVV10 their gaps are 1.26 eV with it and 1.10 eV without it, on their own k-mesh."]}, "run_times": {"relaxation_and_ground_state": ["The learned potential PET-OMat, first guess at the structure, which DFT may not use (9 atoms): 8 s on 4 vCPUs (AMD EPYC).", "r²SCAN+rVV10 single point, 6 runs (9 atoms, spin-polarised): from 22 s (36 k-points, light settings) to 4.3 min (24 k-points) on 4 vCPUs, summing to 8.7 min.", "r²SCAN+rVV10 single point, 5 runs (18 atoms, spin-polarised): from 15 s (18 k-points, light settings) to 3.7 min (60 k-points) on 16 vCPUs, summing to 5.9 min.", "r²SCAN+rVV10 relaxation, 5 runs (spin-polarised): from 2.6 min (9 atoms, 5×5×5 k-mesh, 2 steps) to 5.8 min (18 atoms, 60 k-points, 2 steps) on 16 vCPUs (Intel Xeon), summing to 22 min.", "r²SCAN+rVV10 relaxation (18 atoms, 60 k-points, spin-polarised, 2 steps): 5.0 min on 32 vCPUs (Intel Xeon).", "r²SCAN+rVV10 single point with band energies, 3 runs (9 atoms, 5×5×5 k-mesh, spin-polarised): from 67 s (bands at 15 k-points) to 2.3 min (bands at 74 k-points) on 16 vCPUs (Intel Xeon), summing to 5.5 min.", "r²SCAN+rVV10 single point with band energies (9 atoms, 16 k-points, bands at 13 k-points, spin-polarised): 2.4 min on 4 vCPUs (Intel Xeon).", "r²SCAN+rVV10+SOC single point with band energies (9 atoms, 16 k-points, bands at 13 k-points): 1.8 min on 16 vCPUs (Intel Xeon).", "Together these used 13 vCPU-hours."]}}